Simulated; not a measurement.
{"formula": "MgScVO4", "space_group": "C2/m", "property": "band gap and magnetic moments under pressure", "method": {"name": "r²SCAN+U (U = 1 eV on V), from cells of slightly less and more volume with the shape and atoms relaxed, at 0 K", "program": "dft", "known_error": "In our tests of r²SCAN on nine mostly stiff crystals without moments, the gap's dE/d ln V was on average 1.0 eV from the measured one and its dE/dP 7 meV per GPa, though a soft crystal's error per GPa can be many times that, and those tests say nothing of a magnet's slopes."}, "notes": ["The remaining notes are on the crystal's structure and ground state.", "In our tests on oxides, the gap in r²SCAN with a U missed measured ones by 0.5 eV on average, and was about as often too wide as too narrow.", "r²SCAN+U can choose the wrong magnetic order, or give one to a crystal that really has none.", "With a U, an order of the d orbitals can distort a crystal far more than it really does."], "caution": "Some of these results are doubtful; see the notes after them.", "structure": {"cell": {"a": 10.541, "b": 5.994, "c": 6.14, "beta": 125.31}, "sites": [["Mg", "4i", 0.3772, 0, 0.6262], ["Sc", "2a", 0, 0, 0], ["Sc", "2c", 0, 0, 0.5], ["V", "4e", 0.25, 0.25, 0], ["O", "4i", 0.2448, 0, 0.2243], ["O", "4i", 0.2454, 0, 0.7703], ["O", "8j", 0.0131, 0.2353, 0.7622]], "relaxed_in": "r²SCAN+U (U = 1 eV on V)", "starting_structure": "a calculated one from the Alexandria database"}, "values": {"gap_slope_with_pressure_meV_per_GPa": -5.2, "gap_slope_with_log_volume_eV": 0.86, "least_direct_gap_slope_with_log_volume_eV": null, "log_moment_slope_with_log_volume": 0.12, "hydrostatic_bulk_modulus_GPa": 165}, "ground_state": {"method": "r²SCAN+U", "program": "dft", "energy_above_hull_meV_per_atom": 34, "band_gap_eV": 1.53, "magnetic_order": "antiferromagnetic"}, "notes_on_the_results": {"notes": ["With 2% less and more volume (steps of 0.02 in ln V), and the shape and atoms relaxed, in the same magnetic order, the pressure changes by +3.44 and −3.16 GPa, which is a bulk modulus of 165 GPa. Each 1% of volume changes a by 0.33%, b by 0.37% and c by 0.31%, and the angles too.", "The r²SCAN+U gap changes by −18 meV when squeezed and by +17 meV when stretched, so dE/d ln V is 0.86 eV and dE/dP is −5.2 meV per GPa.", "The least direct gap changes by −25 meV when squeezed and by +14 meV when stretched. Those make no single slope. The squeezed side alone gives a dE/d ln V of 1.25 eV and the stretched side 0.71, and neither counts as a result.", "The integral of the spin density's size, which is 0.30 μB per atom, changes by −0.23% when squeezed and by +0.23% when stretched, so d ln m/d ln V is 0.12.", "Its elastic constants didn't settle whether the structure is mechanically stable, and these results are for it with its symmetry kept.", "A slope of under 1 eV in the volume is within the method's error, so even its sign is unsure.", "The remaining notes are on the crystal's structure and ground state.", "The crystal's structure is within 0.1 Å of space group Imma.", "The crystal's relaxation began in space group Imma with 14 atoms in the primitive cell, and didn't keep that symmetry."]}, "run_times": {"this_property": ["r²SCAN+U relaxation in a fixed cell, 9 runs (28 atoms, 120 k-points, spin-polarised): from 22 s (1 step) to 1.8 min (4 steps) on 16 vCPUs (AMD EPYC), summing to 10 min.", "r²SCAN+U single point with band energies, 3 runs (28 atoms, 120 k-points, bands at 81 k-points, spin-polarised): 30 to 53 s each on 16 vCPUs (AMD EPYC), summing to 2.0 min.", "Together these used 3.2 vCPU-hours."]}}